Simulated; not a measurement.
{"title": "A matched pair for the selective deposition of HfO₂: HfCp₂Me₂, with no inhibitor, on W(110) and on SiO₂", "precursor": "HfCp₂Me₂ [bis(cyclopentadienyl)dimethylhafnium]", "series": ["Selective deposition: HfCp₂Me₂ [bis(cyclopentadienyl)dimethylhafnium], with no inhibitor, on two surfaces. The first is each member in turn, and the second is amorphous SiO₂ with 4.1 OH per nm²", "Selective deposition: each precursor, with no inhibitor, on two surfaces. The first is bare W(110), and the second is amorphous SiO₂ with 4.1 OH per nm²"], "method": "Plane-wave PAW DFT, on periodic slabs. Learned potentials quenched any glass and proposed the poses and paths, and r²SCAN+rVV10 refined the lowest, so it gives the structures, bond lengths and charges. The other functionals' energies are single points on those structures, with hybrids only where the slab has a gap. A lower pose or path may exist, and only a few sorts of first reaction were searched.", "known_errors": "Such calculations failed our test of whether they predict a measured selectivity. A kinetic rule, which we fixed beforehand, turned their energies into a call of growth on one surface, on the other, or with no selectivity. It was right for 22 of 50 published cases (44%), where always saying “no selectivity” is right for 25. Of the 25 selective cases it got 6 and had 3 backwards, and it called 9 of the other 25 selective. Where all the functionals agreed it was right for 19 of 38. On 24 further cases it got 11, as does that same guess. This tests the slabs, the energies and that rule together, and says nothing of any one energy's accuracy. The simpler comparisons of rates that are given here weren't tested themselves, and neither they nor the methods' agreement should be read as a forecast of whether or where a film grows. Each surface is one small, ideal patch, which is taken to stay as it is. A rate is that of the most reactive site that was found, however scarce, so a face with few such sites can seem as reactive as one with many. Steps, grain boundaries, dirt, later reactions, the precursor's decomposition in the gas and the growth of nuclei are left out, so a ratio of first steps' rates isn't a film's selectivity. This method's transition states missed our check against measurements: r²SCAN+rVV10 put 18 of 19, mostly of small molecules on silicon and metals, lower against the gas than experiments do, and was off by 0.38 eV on average (76% of their mean size, or 3.7 decades in a rate at 250 °C), and rev-vdW-DF2 by 0.30 eV (59%). A second check judged r²SCAN+rVV10's mean errors by pass marks that we fixed beforehand. Its measurements are mostly of small molecules, and its desorptions mostly of weakly bound ones, near 200 K. The 55 free-energy barriers to desorption from metals were 22% off, mostly too high, which passes, but is no better than guessing one value for all (rev-vdW-DF2 was 30% off, mostly too low, and misses). Without Au and Ag r²SCAN+rVV10's error is 32%, which would miss. The 31 on bare oxides and graphite were 18% off, which passes (rev-vdW-DF2 was 29% off, and misses). The 20 prefactors of desorption were 1.5 decades off, mostly too high, which only just passes, but is no better than guessing one value for all. The 16 free-energy barriers to a first reaction on metals were 26% off, mostly too low, which misses (rev-vdW-DF2 was 26% off, mostly too low, and misses). The 14 free-energy barriers to a layer's decomposition on metals were 51% off, mostly too high, which misses, and is no better than guessing one value for all (rev-vdW-DF2 was 50% off, and misses). The worst was four times too high, in a perfect layer that left its fragments no free site, and 3 more layers gave no value. The 10 chances that a precursor reacts at a collision were 4.2 decades off, too high in 8, which misses, and is no better than guessing one value for all (rev-vdW-DF2 was 4.0 decades off, too high in 8, and misses). About half of those references are our estimates from the dose that saturates a face, whereas the calculation is for its best site. The 12 chances that H₂ or CH₄ reacts at a collision with a metal were 1.6 decades off, too high in 12, which passes (rev-vdW-DF2 was 1.0 decades off, too high in 10, and passes). The 43 full layers' densities were 27% off, which misses. On metals the outcome was right for 42 of 43 molecules that react on heating, and 18 of 27 that leave whole, which misses. Another 5 of its slowest cases hadn't ended. No rate was checked for a precursor of Mo, Ru or Hf, on a native oxide, or for any precursor on a layer. The SiO₂ slab isn't in its lowest form. The values here count from the slab as it was prepared, unless they say otherwise.", "definitions": "Energies are electronic ones, in eV, with no zero-point term. A binding energy, a top and a reaction energy count from the surface and the molecule apart, and are negative where they lie lower. A reaction's top is its highest saddle, or what stands in for one, and its products may lie higher still. Its barrier is that top above the whole molecule's bound state, as it's given. No barrier was searched between that state and the gas or a path's start, so the desorption barrier is taken as the binding's size. A reaction's values are those of the site where its path was followed, and its product may lie lower at another. A table of the fastest reaction's rates takes each method's own fastest at each temperature. A star marks what is bound to the surface, and ·H a molecule or ligand that has taken up a hydrogen.", "rates": {"about": "Rates are by transition-state theory, from each named method's energies on r²SCAN+rVV10's structures, with a value for each temperature. The spread is the range of the methods' logarithms. rev-vdW-DF2 and optB88-vdW are close kin, so their agreement shows little. Gases are ideal, with their translation, rigid rotation, symmetry number and spin. Calculated vibrations are r²SCAN+rVV10's harmonic ones, of the whole molecule and of the surface's light atoms that it engages. A small imaginary one counts as real, and any under 50 cm⁻¹ is raised to that. Estimated vibrations come from a rule of ours, which turns a gas's rigid motions into soft vibrations and is fitted to calculated ones, so their prefactors are only typical ones. On 919 calculated states, most of them outside that fit, it misses the free energy's thermal part by 12% on average (about 13-fold in a rate at 280 °C), and by far more with bulky ligands, so it's shifted to match a like calculated state where there is one. Every site is taken to cover 0.2 nm², to match the calculated one, to ignore its neighbours and to trap each molecule that strikes it while it's empty. Desorption follows from that by detailed balance. “At once” marks a constant over kT/h, about 10¹³ s⁻¹, where this theory fails and no spread is given. A reaction's rate is how fast an unreacted site is converted for good, if that were its only reaction. A product can fall back until its by-product leaves, or until a further step uses it up, which is assumed to take a second. Only the time that a site spends unreacted is counted, so a rate can exceed that step's. An H atom that splits off an arriving molecule on a metal is assumed not to return. The rate includes the wait for a molecule, so it can't exceed the collisions, and methods that all reach that limit may still differ on the barrier. Tunnelling, other conformers and a weakly bound molecule's free gliding are left out, so the spread isn't the whole error. These are single steps on an ideal face, and not rates of growth.", "celsius": [150, 250, 350], "pressures_Pa": {"precursor": 10}}, "surfaces": {"W(110)": {"is": "bare W(110)", "work_function_eV": {"r²SCAN+rVV10": 4.99}}, "SiO₂": {"is": "amorphous SiO₂ with 4.1 OH per nm²", "note": "This is one patch of 1.5 nm² of one glass, whose sites differ from each other and from other patches'. It has strained small rings, and hollows about 5 Å deep.", "slab's_band_edges_from_the_vacuum_eV": {"r²SCAN+rVV10": {"highest_filled": -8.15, "lowest_empty": -1.93}, "HSE06-D3(BJ)": {"highest_filled": -9.09, "lowest_empty": -1.75}}}}, "precursor_on_the_clean_surfaces": {"SiO₂": {"cell": "1.45 nm², 101 atoms before the gas, 1×1 k-points and 540 eV", "whole_molecule": {"held_by": "no bond or hydrogen bond, going by distances", "shortest_distances_Å": {"its C to the face's H": 2.1}, "bader_charge_of_the_bound_molecule_e": 0.06, "binding_energy_eV": {"r²SCAN+rVV10": -1.2, "rev-vdW-DF2": -1.09, "optB88-vdW": -1.44, "HSE06-D3(BJ)": -1.35, "ωB97M-V": -1.3, "spread": "0.35 eV (29%)"}, "vibrations": "calculated", "desorption": {"log10_prefactor_per_second_at_250_C": 18.1, "log10_rate_constant_per_second": {"r²SCAN+rVV10": [5.3, 7.8, 9.4], "rev-vdW-DF2": [6.6, 8.9, 10.3], "optB88-vdW": [5.5, 7.5], "HSE06-D3(BJ)": [3.4, 6.3, 8.2], "ωB97M-V": [4.1, 6.8, 8.6]}}}, "fastest_reaction_by_r²SCAN+rVV10_at_250_C": {"equation": "O–H* + HfCp₂Me₂ → O–Hf(C₅H₅)₂Me* + CH₄", "doubts": ["Some of these results are doubtful; see the notes after them."], "sort": "exchange of its Me with the face's O–H", "lengths_at_its_top_Å": {"O–H, parting": 1.31, "Hf–C, parting": 2.43, "H–C, forming": 1.32, "Hf–O, forming": 3.58}, "reaction_energy_with_the_by_product_in_the_gas_eV": {"r²SCAN+rVV10": -2.51, "rev-vdW-DF2": -2.42, "optB88-vdW": -2.74, "HSE06-D3(BJ)": -2.58, "ωB97M-V": -2.59, "spread": "0.32 eV (13%)"}, "desorption_barrier_of_the_by_product_eV": {"r²SCAN+rVV10": 0.16, "rev-vdW-DF2": 0.15, "optB88-vdW": 0.22, "HSE06-D3(BJ)": 0.18, "ωB97M-V": 0.18, "spread": "0.07 eV (44%)"}, "vibrations": "calculated", "log10_prefactor_per_second_at_250_C": 12.4, "notes_on_the_results": {"doubts": ["Another proposed path, which might be lower, came to nothing in DFT."]}}, "other_reactions": [{"equation": "O–H* + HfCp₂Me₂ → O–Hf(C₅H₅)Me₂* + CpH", "doubts": ["Some of these results are doubtful; see the notes after them."], "r²SCAN+rVV10": {"reaction_energy_with_the_by_product_in_the_gas_eV": -0.49}, "notes_on_the_results": {"doubts": ["Its saddle is very loose, or another motion's."]}}]}}, "comparison": {"about": "These are calculated steps on ideal slabs, and no forecast of whether or where a film grows, even where the methods agree. A rule that we built on such steps called 22 of 50 published cases of selective deposition rightly (44%), where always saying “no selectivity” gets 25. What follows comes from the same states as the rates above. The precursor's uptake is how often an empty site gains it for at least a second. Where the bound molecule stays that long, every collision is assumed to count, less any that a calculated saddle before that state turns back. Otherwise it's the collisions times the chance of its likeliest reaction that leaves its central atom there. It has a range where a product can fall back or carry that atom off, or where the whole molecule, if it ignored its neighbours, would fill most sites but leaves within a second, as the further step that uses that state up takes a second or no time. Where r²SCAN+rVV10 has a by-product leave within that second, its calculated exit is the further step, and gives no range.", "log10_of_the_precursor's_uptake_on_W(110)_over_that_on_SiO₂": {"r²SCAN+rVV10": [0.0, 0.0, 0.3], "rev-vdW-DF2": [0.0, 0.1, 0.4], "optB88-vdW": [0.0, 0.0, 0.0], "spread": [0.0, 0.1, 0.4]}, "at_250_C": "By r²SCAN+rVV10, on W(110) the precursor binds by 4.4 eV and stays, and is assumed to be taken up at every collision, which is an upper limit, as any barrier on its way in is left out. On W(110) its bound state already has a bond far longer than in the gas, and so is partly reacted. On SiO₂ the precursor is taken up by reacting (O–H* + HfCp₂Me₂ → O–Hf(C₅H₅)₂Me* + CH₄), at about 10^4 s⁻¹. Its calculated uptake is within tenfold on the two by all 3 methods. It's over 1 s⁻¹ on both by all 3 methods."}, "run_times": {"about": "Measured hours of all the calculations that this pair draws on, most of which other records share. A card is a GPU.", "programs": ["dft", "dft", "PET-MAD-S 1.6.0", "simple-dftd3 1.7"], "r²SCAN+rVV10": {"core_hours": 533.48, "card_hours": 0.38}, "rev-vdW-DF2": {"core_hours": 19.61}, "optB88-vdW": {"core_hours": 21.34}, "HSE06-D3(BJ)": {"core_hours": 0.16, "card_hours": 0.07}, "ωB97M-V": {"core_hours": 0.46, "card_hours": 0.15}, "searches, and other runs": {"core_hours": 114.68, "card_hours": 0.07}}}